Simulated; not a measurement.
{"material": "amorphous Sc₀.₇Ga₀.₃O₁.₅ on GaN", "family": "amorphous insulators on GaN and silicon carbide", "design": {"channel": "GaN", "host": "Sc", "guest": "Ga", "share": 0.3, "nitrogen": 0}, "what": "one cell of amorphous Sc₀.₇Ga₀.₃O₁.₅", "formula": "Ga13Sc31O66", "method": "Quenched from the melt with the learned potential PET-MAD, which also gave the vibrations, and relaxed with its cell in r²SCAN (our DFT code). The gap with vibrations is from one snapshot, so its difference from the gap at rest is noisy. A gap is at Γ. It passes over one filled level for every 20 anions, and up to as many empty ones that are spread over fewer than ten atoms. Our DFT code is version 0.2.0, and VASP is version 6.6.1, in our patched build r10. PET-MAD gives forces in two ways, as the gradient of its energy and by a quicker direct prediction, which needn't agree with it. This cell was quenched with the gradient, and the glasses in the method's own check against measurements with the direct forces. The optical permittivity is from r²SCAN in VASP.", "check_against_measurements": {"summary": "Barriers for holes were compared with 18 photoemission values from three groups, mostly of simple oxides on GaN. A change of insulator within one group's values was 0.63 eV off, against 1.03 eV for predicting no change, but among the metal oxides alone it was hardly better than predicting no change. Barriers for electrons failed the same check (1.6 eV off, no better than no change), and oxynitrides, the interface's own dipole and the other properties are unchecked.", "properties": {"barrier for holes": {"bar": "missed, with an error in a change of 0.63 eV, where 0.5 was allowed and predicting no change gives 1.03", "least_change_taken_as_resolved": "0.65 eV"}}, "failed": {"barrier for electrons": "an error in a change of 1.63 eV, against a bar of 0.50 and 1.60 for predicting no change"}}, "known_limit": "Against 12 measured cases on GaN and SiC, ten of this method's conduction edges were within about 0.8 eV, as often high as low. MgO's was about 3 eV too low, and that of an oxide of Al and Ti 1.5 eV too high. So a change in the barrier for electrons between insulators was no better than predicting none.", "caveats": ["By our own rule, a cell is partly crystallised if its cations' strongest Bragg peak is over half a perfect crystal's. Glassy ones have 0.15 to 0.4 of it, and some lie between.", "The hybrid's gaps of these glasses can miss those of real films by about 2 eV either way. Silica's is 9.9 eV against a measured 8.9 (Afanas'ev and Stesmans, 2000), and MgO's barriers on GaN are 2.3 eV for holes and 0.1 for electrons, against a measured 1.2 and 2.8 (Supardan and colleagues, 2019)."], "quench_ps": 14.7, "partly_crystallised": false, "density_g_cm3": 4.096, "optical_permittivity_zz": 3.932, "gap_ev": {"r2scan": 4.129, "hse06": 5.202, "dielectric_dependent_pbe0": 5.989, "dielectric_dependent_pbe0_with_vibrations": 5.747}, "cations": {"Ga": {"anions_around": 4.615, "median_bond_angstrom": 1.885}, "Sc": {"anions_around": 5.839, "median_bond_angstrom": 2.106}}, "largest_force_left_ev_angstrom": 0.043, "structure_from_learned_potential": {"lattice_angstrom": [[11.108, 0.0, 0.0], [0.0, 11.108, 0.0], [0.0, 0.0, 11.108]], "sites_fractional": [["Sc", 0.2475, 0.4486, 0.2906], ["O", 0.9925, 0.9771, 0.4237], ["O", 0.4655, 0.0089, 0.931], ["Sc", 0.9177, 0.548, 0.4134], ["Ga", 0.1446, 0.7371, 0.5599], ["Sc", 0.3623, 0.5023, 0.5298], ["O", 0.4767, 0.3318, 0.5611], ["Sc", 0.0353, 0.6312, 0.8759], ["Sc", 0.7394, 0.9378, 0.1013], ["O", 0.1872, 0.3219, 0.165], ["Ga", 0.8431, 0.2184, 0.6488], ["O", 0.319, 0.9666, 0.7071], ["Sc", 0.8875, 0.718, 0.6479], ["Ga", 0.8372, 0.0597, 0.3919], ["Sc", 0.3307, 0.2177, 0.5211], ["Ga", 0.4226, 0.8739, 0.6142], ["O", 0.9913, 0.2143, 0.5675], ["Sc", 0.5131, 0.0001, 0.34], ["Sc", 0.9233, 0.8307, 0.3501], ["O", 0.0331, 0.4249, 0.3398], ["O", 0.648, 0.3477, 0.3542], ["O", 0.7648, 0.0993, 0.5431], ["O", 0.6265, 0.51, 0.7684], ["Sc", 0.1729, 0.9753, 0.3584], ["O", 0.3675, 0.1419, 0.1435], ["O", 0.7649, 0.1315, 0.0878], ["Ga", 0.3051, 0.6276, 0.7505], ["O", 0.6244, 0.5525, 0.1136], ["O", 0.225, 0.6018, 0.6067], ["O", 0.0784, 0.7646, 0.7206], ["O", 0.7432, 0.5918, 0.3526], ["O", 0.819, 0.4321, 0.1624], ["O", 0.3711, 0.4649, 0.9933], ["Sc", 0.2811, 0.3808, 0.8524], ["Sc", 0.2866, 0.6227, 0.0135], ["Sc", 0.7244, 0.2523, 0.2263], ["O", 0.9481, 0.3458, 0.7448], ["O", 0.901, 0.2004, 0.3111], ["O", 0.5741, 0.7468, 0.9001], ["O", 0.876, 0.6221, 0.7977], ["Sc", 0.7137, 0.9256, 0.6044], ["O", 0.3388, 0.2295, 0.9384], ["O", 0.4383, 0.7131, 0.6722], ["O", 0.6676, 0.1096, 0.3318], ["Sc", 0.8982, 0.988, 0.8432], ["Sc", 0.805, 0.4651, 0.7267], ["O", 0.2958, 0.7446, 0.8695], ["O", 0.9429, 0.9625, 0.0219], ["Sc", 0.0617, 0.2535, 0.4113], ["O", 0.8578, 0.544, 0.5758], ["Ga", 0.0753, 0.6859, 0.1676], ["O", 0.3873, 0.4714, 0.7261], ["O", 0.6875, 0.7319, 0.6351], ["Ga", 0.5425, 0.377, 0.7095], ["O", 0.1122, 0.0615, 0.1818], ["O", 0.8514, 0.8894, 0.704], ["Sc", 0.3684, 0.7567, 0.3256], ["O", 0.1235, 0.2805, 0.8858], ["O", 0.9834, 0.2538, 0.0594], ["O", 0.471, 0.1134, 0.4705], ["O", 0.5587, 0.9479, 0.6999], ["O", 0.7144, 0.979, 0.9184], ["O", 0.9367, 0.6497, 0.2457], ["Ga", 0.702, 0.4291, 0.0354], ["O", 0.9872, 0.4932, 0.9874], ["O", 0.2748, 0.2239, 0.698], ["O", 0.5277, 0.5591, 0.4793], ["O", 0.5615, 0.922, 0.1527], ["O", 0.2491, 0.3671, 0.4567], ["Sc", 0.6323, 0.7068, 0.4541], ["Sc", 0.4216, 0.3121, 0.0946], ["Sc", 0.1918, 0.1817, 0.0548], ["Sc", 0.0196, 0.4126, 0.1486], ["O", 0.1895, 0.541, 0.8561], ["O", 0.0692, 0.0323, 0.7904], ["Ga", 0.7796, 0.6088, 0.1886], ["Sc", 0.4029, 0.1227, 0.8058], ["O", 0.301, 0.5998, 0.3746], ["Ga", 0.5828, 0.6688, 0.7502], ["O", 0.3708, 0.7456, 0.1219], ["Ga", 0.5754, 0.9079, 0.8624], ["O", 0.7666, 0.8475, 0.4468], ["O", 0.8279, 0.1455, 0.7993], ["O", 0.2217, 0.9724, 0.9894], ["Ga", 0.9615, 0.3429, 0.9128], ["Sc", 0.5566, 0.731, 0.1063], ["O", 0.5491, 0.2348, 0.8031], ["Sc", 0.0956, 0.1966, 0.7256], ["O", 0.0984, 0.8336, 0.2381], ["O", 0.7774, 0.359, 0.9079], ["Sc", 0.5604, 0.5009, 0.3109], ["O", 0.4185, 0.4099, 0.248], ["O", 0.8485, 0.9644, 0.2452], ["O", 0.6044, 0.297, 0.0754], ["O", 0.169, 0.5559, 0.1521], ["Sc", 0.3841, 0.9721, 0.0947], ["O", 0.5028, 0.857, 0.4644], ["O", 0.7145, 0.3238, 0.6274], ["O", 0.7452, 0.7573, 0.1193], ["Sc", 0.9381, 0.1057, 0.1497], ["Sc", 0.6174, 0.231, 0.4851], ["Ga", 0.0936, 0.9148, 0.0811], ["O", 0.0839, 0.7484, 0.0116], ["O", 0.9972, 0.7095, 0.4811], ["O", 0.3466, 0.9392, 0.2817], ["Sc", 0.197, 0.893, 0.8153], ["O", 0.244, 0.8405, 0.4782], ["O", 0.5375, 0.6959, 0.2865], ["O", 0.1961, 0.135, 0.4307], ["Sc", 0.6911, 0.1811, 0.9221]]}, "structure_after_r2scan": {"lattice_angstrom": [[11.139, 0.032, -0.1], [0.032, 11.049, 0.029], [-0.1, 0.029, 11.055]], "sites_fractional": [["Sc", 0.2499, 0.4468, 0.292], ["O", 0.9947, 0.9781, 0.4218], ["O", 0.4622, 0.0015, 0.9302], ["Sc", 0.9196, 0.5467, 0.4125], ["Ga", 0.1453, 0.7381, 0.563], ["Sc", 0.3658, 0.508, 0.531], ["O", 0.4763, 0.3366, 0.5616], ["Sc", 0.036, 0.6317, 0.874], ["Sc", 0.7374, 0.9354, 0.0991], ["O", 0.1943, 0.3151, 0.1624], ["Ga", 0.8427, 0.2212, 0.6507], ["O", 0.3157, 0.9675, 0.7075], ["Sc", 0.8842, 0.7246, 0.6422], ["Ga", 0.8357, 0.0583, 0.3945], ["Sc", 0.3312, 0.2217, 0.5252], ["Ga", 0.412, 0.8733, 0.6038], ["O", 0.9895, 0.2142, 0.5677], ["Sc", 0.5008, 0.0269, 0.3201], ["Sc", 0.925, 0.8296, 0.3489], ["O", 0.0344, 0.4214, 0.3373], ["O", 0.6541, 0.3497, 0.3553], ["O", 0.765, 0.1018, 0.5446], ["O", 0.6257, 0.5117, 0.7686], ["Sc", 0.1746, 0.9748, 0.36], ["O", 0.428, 0.1262, 0.1763], ["O", 0.7659, 0.1311, 0.0864], ["Ga", 0.3047, 0.626, 0.7522], ["O", 0.6255, 0.5509, 0.1132], ["O", 0.2223, 0.5994, 0.6081], ["O", 0.0779, 0.7688, 0.7211], ["O", 0.7464, 0.5936, 0.3502], ["O", 0.8221, 0.4306, 0.1599], ["O", 0.3701, 0.4595, 0.0001], ["Sc", 0.2842, 0.3789, 0.8581], ["Sc", 0.2863, 0.6199, 0.0157], ["Sc", 0.724, 0.2524, 0.226], ["O", 0.9439, 0.3491, 0.7421], ["O", 0.9007, 0.1986, 0.3114], ["O", 0.5727, 0.7458, 0.8969], ["O", 0.8777, 0.6261, 0.7928], ["Sc", 0.7045, 0.9286, 0.6012], ["O", 0.3323, 0.2176, 0.9551], ["O", 0.4325, 0.7115, 0.6678], ["O", 0.6689, 0.111, 0.3327], ["Sc", 0.8969, 0.9879, 0.8431], ["Sc", 0.8019, 0.471, 0.723], ["O", 0.2954, 0.7433, 0.8704], ["O", 0.9436, 0.9612, 0.0233], ["Sc", 0.0599, 0.2498, 0.4112], ["O", 0.8526, 0.5486, 0.5715], ["Ga", 0.0764, 0.6852, 0.1684], ["O", 0.3873, 0.4703, 0.7313], ["O", 0.6834, 0.7349, 0.6345], ["Ga", 0.542, 0.3773, 0.7121], ["O", 0.1127, 0.0636, 0.1815], ["O", 0.8455, 0.894, 0.7029], ["Sc", 0.377, 0.7584, 0.3252], ["O", 0.1206, 0.2854, 0.8841], ["O", 0.9846, 0.2508, 0.0568], ["O", 0.4699, 0.1198, 0.4694], ["O", 0.5516, 0.9496, 0.6957], ["O", 0.7114, 0.9802, 0.9159], ["O", 0.9392, 0.6477, 0.2449], ["Ga", 0.7001, 0.4291, 0.033], ["O", 0.9867, 0.4932, 0.9851], ["O", 0.2748, 0.2256, 0.704], ["O", 0.5308, 0.5632, 0.4798], ["O", 0.5633, 0.913, 0.1483], ["O", 0.2503, 0.3708, 0.4596], ["Sc", 0.6346, 0.7109, 0.4494], ["Sc", 0.4219, 0.3008, 0.106], ["Sc", 0.1712, 0.1851, 0.0424], ["Sc", 0.0204, 0.4119, 0.1472], ["O", 0.1908, 0.5389, 0.8578], ["O", 0.0682, 0.0357, 0.7947], ["Ga", 0.7819, 0.6069, 0.1862], ["Sc", 0.3984, 0.1192, 0.8094], ["O", 0.3036, 0.6015, 0.3726], ["Ga", 0.5786, 0.67, 0.7455], ["O", 0.3728, 0.7476, 0.1186], ["Ga", 0.5739, 0.9069, 0.8572], ["O", 0.7755, 0.8449, 0.4529], ["O", 0.829, 0.1483, 0.8022], ["O", 0.2214, 0.9745, 0.9918], ["Ga", 0.9555, 0.3439, 0.9103], ["Sc", 0.5586, 0.729, 0.1008], ["O", 0.5421, 0.2347, 0.8072], ["Sc", 0.0952, 0.1981, 0.7248], ["O", 0.0969, 0.8332, 0.2397], ["O", 0.7762, 0.3596, 0.9069], ["Sc", 0.5622, 0.5016, 0.3121], ["O", 0.4204, 0.4054, 0.2545], ["O", 0.8448, 0.9627, 0.2463], ["O", 0.6048, 0.298, 0.0739], ["O", 0.1683, 0.5531, 0.152], ["Sc", 0.3868, 0.9643, 0.093], ["O", 0.503, 0.8579, 0.459], ["O", 0.7107, 0.3241, 0.6303], ["O", 0.7487, 0.7545, 0.1132], ["Sc", 0.9358, 0.1015, 0.1529], ["Sc", 0.6168, 0.2336, 0.486], ["Ga", 0.0957, 0.9149, 0.0826], ["O", 0.0876, 0.7478, 0.0117], ["O", 0.0005, 0.7091, 0.481], ["O", 0.3373, 0.9344, 0.2769], ["Sc", 0.1967, 0.8935, 0.816], ["O", 0.251, 0.8427, 0.4894], ["O", 0.5407, 0.693, 0.2826], ["O", 0.1976, 0.1354, 0.4327], ["Sc", 0.6908, 0.1816, 0.9216]]}, "run_times": ["r²SCAN and HSE06 on the channel's crystal in our DFT code (4 atoms): 11 s on 16 vCPUs (Intel Xeon).", "melt and quench of the insulator on the channel with PET-MAD, 10 runs (292 atoms): 1,356 to 5,800 s each on 16 vCPUs (AMD EPYC).", "r²SCAN relaxation of the stack in our DFT code, 10 runs (382 atoms): 330 to 889 s each on 16 vCPUs (AMD EPYC, Intel Xeon).", "melt, quench and vibrations of the glass with PET-MAD, on its energy's gradient, 6 runs (110 atoms): 4,168 to 4,472 s each on 4 vCPUs (AMD EPYC).", "r²SCAN relaxation of the glass in our DFT code, 6 runs (110 atoms): 102 to 1,292 s each on 16 vCPUs (AMD EPYC, Intel Xeon).", "levels of the glass in our DFT code, once with HSE06 and twice with dielectric-dependent PBE0, 6 runs (110 atoms): 238 to 646 s each on 16 vCPUs (AMD EPYC, Intel Xeon)."]}